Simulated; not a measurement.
{"formula": "C12H10CuN12", "space_group": "P-1", "property": "effective masses", "method": {"name": "r²SCAN+rVV10 without spin–orbit coupling or phonons, as the bare bands' conductivity masses, averaged over each edge's carriers at 300 K", "program": "The DFT code and BoltzTraP2 26.3.1"}, "notes": ["A carrier's mass is the harmonic mean over directions.", "The distance to the next band is the least at one k-point, among the states within 0.1 eV of the edge.", "A density-of-states mass is that of one band with both spins which would hold as many carriers.", "The moments are held in their order, which a real crystal may have lost at 300 K. Another order, even of nearly the same energy, can halve or double a heavy mass.", "Values are capped at 50 mₑ. A heavier mass is only rough, and the interpolation's noise can make it far too light.", "Coordinates of k are in the reciprocal axes of the conventional cell.", "The remaining notes are on the crystal's structure and ground state.", "Without a U, the gap in r²SCAN+rVV10 of a compound with moments on an open d shell can be several times too narrow.", "r²SCAN+rVV10 can choose the wrong magnetic order, or give one to a crystal that really has none."], "caution": "Some of these results are doubtful; see the notes after them.", "structure": {"cell": {"a": 6.25, "b": 7.043, "c": 9.185, "alpha": 101.67, "beta": 99.71, "gamma": 109.91}, "sites": [["Cu", "1a", 0, 0, 0], ["C", "2i", 0.1174, 0.1443, 0.3372], ["C", "2i", 0.1407, 0.6226, 0.8964], ["C", "2i", 0.2559, 0.2128, 0.4843], ["C", "2i", 0.2692, 0.3508, 0.8743], ["C", "2i", 0.431, 0.129, 0.2441], ["C", "2i", 0.4944, 0.2398, 0.5045], ["N", "2i", 0.1055, 0.7705, 0.9498], ["N", "2i", 0.1621, 0.4591, 0.8198], ["N", "2i", 0.2031, 0.0992, 0.2148], ["N", "2i", 0.3553, 0.2347, 0.9047], ["N", "2i", 0.3566, 0.6912, 0.3556], ["N", "2i", 0.4199, 0.8013, 0.6186], ["H", "2i", 0.0662, 0.8762, 0.686], ["H", "2i", 0.1852, 0.2497, 0.5808], ["H", "2i", 0.1897, 0.6821, 0.3453], ["H", "2i", 0.4202, 0.6912, 0.2613], ["H", "2i", 0.4968, 0.0892, 0.1451]], "relaxed_in": "r²SCAN+rVV10", "starting_structure": "a measured one from the Crystallography Open Database"}, "values": {"electron_mass_mₑ": 44, "electron_masses_by_direction_mₑ": {"at 13° from a": 20, "at 3° from [111]": "over 50", "at 18° from [01−1]": "over 50"}, "electron_density_of_states_mass_mₑ": 11, "effective_density_of_conduction_states_at_300_K_per_cm3": 9.3e+20, "conduction_bottom_at": "zone-boundary point k = (0, 0, 0.5)", "distance_to_the_next_conduction_band_of_its_spin_eV": 1.64, "distance_to_the_conduction_bottom_of_the_other_spin_eV": 1.67, "hole_mass_mₑ": 5.8, "hole_masses_by_direction_mₑ": {"at 11° from b": 2.7, "at 15° from the normal to the bc plane": 7.5, "at 5° from the normal to the ab plane": "over 50"}, "hole_density_of_states_mass_mₑ": 4.8, "effective_density_of_valence_states_at_300_K_per_cm3": 2.6e+20, "valence_top_at": "zone-boundary point k = (0.5, 0, −0.5)", "distance_to_the_next_valence_band_of_its_spin_eV": 0.17, "distance_to_the_valence_top_of_the_other_spin_eV": 0.04}, "ground_state": {"method": "r²SCAN+rVV10", "program": "dft", "energy_above_hull_meV_per_atom": 233, "magnetic_order": "ferromagnetic", "kind_of_order_is_decided_in_this_method": false}, "notes_on_the_results": {"notes": ["Electrons, whose edge lies at the zone-boundary point k = (0, 0, 0.5): 20.3 mₑ at 13° from a, 67 at 3° from [111] and 250 at 18° from [01−1], with a harmonic mean of 44.0. Their density-of-states mass, that of one band with both spins which would hold as many carriers as all their valleys do, is 11.2 mₑ. At the edge's own wavevector, the next band of its spin lies 1.80 eV higher. Among the states within 0.1 eV of the edge, that vertical distance falls to about 1.64 eV. The other spin's edge lies about 1.67 eV higher.", "Holes, whose edge lies at the zone-boundary point k = (0.5, 0, −0.5): 2.73 mₑ at 11° from b, 7.49 at 15° from the normal to the bc plane and 50 at 5° from the normal to the ab plane, with a harmonic mean of 5.77. Their density-of-states mass, that of one band with both spins which would hold as many carriers as all their valleys do, is 4.78 mₑ. At the edge's own wavevector, the next band of its spin lies 0.25 eV lower. Among the states within 0.1 eV of the edge, that vertical distance falls to about 0.17 eV. The other spin's edge lies about 0.04 eV lower.", "The gap of these bands, 1.86 eV, is well under HSE06's, 3.76, but HSE06 can overstate the gaps of such compounds, so either may be the nearer.", "The remaining notes are on the crystal's structure and ground state.", "Its volume ends 6% smaller than in the measured structure from which it began. The calculation leaves out thermal and zero-point expansion.", "The magnetic order is undecided, since the lowest states are too close to rank with confidence.", "The gap depends on the order: in r²SCAN+rVV10 and on the same k-points, another state, with opposed spins and no net moment, has a gap that is 0.06 eV wider."], "on_the_method": {"known_error": "We have no test on magnets or on crystals of molecules or on bands as narrow as its electrons' and holes', whose masses depend strongly on the functional, and whose real carriers often hop as small polarons."}}, "run_times": {"this_property": ["r²SCAN+rVV10 single point with band energies, 6 runs (35 atoms, 120 k-points, spin-polarised): from 28 s (bands at 1 k-point) to 85 s (bands at 320 k-points) on 16 vCPUs, summing to 4.8 min.", "BoltzTraP2, band interpolation and Boltzmann transport (35 atoms, 9 bands, 605 irreducible k-points): 11 s on 4 vCPUs (AMD EPYC).", "Together these used 78 vCPU-minutes."]}}